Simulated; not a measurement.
{"formula": "Pd3P2S8", "space_group": "P-3m1", "property": "relaxed structure and ground state", "method": {"name": "LAK", "program": "VASP 6.6.1", "in_general": "The crystal is relaxed with density functional theory in VASP, a plane-wave PAW code, using LAK, a meta-GGA functional, with spin. DFT starts from a learned potential's guess (PET-MAD or PET-OMat) where that lies near the starting structure, and from the starting structure too where the guess goes far. A few collinear magnetic orders are tried wherever a moment survives, and the relaxation keeps the starting symmetry unless such an order lowers it. All this is at 0 K, for perfectly ordered crystals, without zero-point energy, spin–orbit coupling, a Hubbard U or long-range dispersion forces. VASP gives the energies, forces and stresses, and our own optimiser moves the atoms and the cell, with the stress corrected for the finite cutoff."}, "structure": {"cell": {"a": 7.161, "c": 7.318}, "sites": [["Pd", "3e", 0.5, 0, 0], ["P", "2d", "1/3", "2/3", 0.3256], ["S", "2d", "1/3", "2/3", 0.5864], ["S", "6i", 0.1848, 0.8152, 0.1853]], "relaxed_in": "LAK", "starting_structure": "a measured one from the Crystallography Open Database", "before_relaxation": {"space_group": "P-3m1", "cell": {"a": 6.836, "c": 7.239}, "sites": [["Pd", "3e", 0.5, 0, 0], ["P", "2d", "1/3", "2/3", 0.3], ["S", "2d", "1/3", "2/3", 0.58], ["S", "6i", 0.174, 0.826, 0.177]]}}, "values": {"volume_Å3_per_atom": 25.0, "density_g_per_cm3": 3.26, "formation_energy_eV_per_atom": -0.419, "band_gap_eV": 1.76, "least_direct_gap_eV": 1.84, "magnetic_order": "none"}, "measured": ["Measured at an unlisted temperature: a = 6.836 Å and c = 7.239 Å (Bither et al., Journal of Solid State Chemistry 3, 300, 1971; COD 1527147). The relaxed volume is 10.9% larger. In the measured cell, the relaxed fractional coordinates put every atom within 0.19 Å of its measured place."], "notes_on_the_results": {"notes": ["Relaxed Pd₃P₂S₈: space group P-3m1, 13 atoms in the primitive cell, 25.00 Å³ per atom, 3.26 g/cm³", "Neighbours: Pd has 4 S at 2.39 Å [PdS₄ square, angles 84 to 96°]. P has 4 S (1 at 1.91 and 3 at 2.11 Å). S1 has 1 P at 1.91 Å. S2 has 1 P at 2.11 Å and 2 Pd at 2.39 Å. The shortest Pd–Pd distance is 3.58 Å.", "The strongest bonds, judged by their lengths, form layers, and the shortest contact between those is Pd–S at 3.67 Å.", "DFT ends in this structure both from the starting structure and from a learned potential's guess.", "Formation energy: −0.419 eV per atom, from fcc Pd (space group Fm-3m, ferromagnetic in LAK, unlike the real metal), black P (space group Cmce; measured enthalpies start from red P or else from white P, which lies higher) and orthorhombic S₈ (space group Fddd).", "Magnetism: no moments survive from a start with parallel spins.", "Band gap (LAK): 1.76 eV, indirect, from A to K. The least direct gap is 1.84 eV, at K."]}, "run_times": {"this_calculation": ["VASP, LAK single point, 2 runs (13 atoms, 18 k-points, spin-polarised, light settings): 2.4 to 2.7 min each on 4 vCPUs (AMD EPYC).", "The learned potential PET-OMat, finite-difference Hessian to precondition DFT's relaxation, 3 runs (13 atoms): 8 s each on 4 vCPUs (AMD EPYC), summing to 24 s.", "VASP, LAK relaxation, 2 runs (13 atoms, 18 k-points): 8.9 min (5 steps) and 11 min (7 steps) on 4 vCPUs (Intel Xeon).", "VASP, LAK relaxation (13 atoms, 72 k-points, 3 steps): 2.9 min on 16 vCPUs (Intel Xeon).", "VASP, LAK single point with band energies (13 atoms, 48 k-points, bands at 59 k-points): 3.6 min on 16 vCPUs (AMD EPYC).", "Together these used 3.4 vCPU-hours."]}}